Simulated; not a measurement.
{"series": "the O vacancy + H₂ → 2 H on its cations, at the vacancy that O121 leaves in a stack of orthorhombic HfO₂(100) on amorphous SiO₂, and in stacks of the same bonding, by the share of Zr among Hf and Zr", "what_changes": "the share of Zr among Hf and Zr", "about": "These values are gathered from the members' own records, and the series may have further members that aren't given here. A pair of members is compared in the methods that have both. The methods disagree on it if two put it in opposite orders, each by more than any stated margin, and it's otherwise too close to tell if one is within that margin. Signs are counted likewise. A percentage is null where the mean size is within the margin. Agreement between methods doesn't show that they're right.", "quantities": [{"quantity": "the barrier from the start, in eV", "methods_and_checks": ["Plane-wave PAW DFT, with waves that fade out about a cutoff of 510 eV and end at 561, the one k-point (¼, ¼, ¼) and 0.01 eV of Gaussian smearing. A learned potential proposed each route, and r²SCAN and HSE06 each relaxed its ends and its elastic band, unless a member's note says otherwise. The other hybrids are single points on HSE06's path, and the other functionals on r²SCAN's. Each member has its own lowest route, so the partner atoms can differ, as well as what the series changes. A route has a start and an end. Each is this route's own local minimum, with the reactants or the products side by side, and their lowest form can lie well under it. A site alone was relaxed once from the clean stack's structure, with no search for lower forms. Against 10 measured activation energies of H₂'s reaction with dangling bonds and of the H's loss, with zero-point terms, HSE06 was 0.35 eV off on average (16% of their size). That missed our marks, but beat predicting no change between like cases. The others' mean misses were: HISS 0.36 eV (17%), r²SCAN 0.39 eV (18%). At the Si and Ge of a channel, its barriers counted from H₂ in the gas were on average 0.33 eV too low (21%), and its energies to free an H atom 0.48 eV too high (18%). Some of the measured barriers count from H₂ dissolved in the oxide, which could move that first error by 0.1 eV (6%) either way. Those are all in Si, SiGe, SiC or SiO₂, and no other material's, passivant's or step's energy was checked."], "members": [{"member": "0%: a vacancy of O, with orthorhombic HfO₂", "note": "In HSE06 and r²SCAN the program warned that an end may lie above its minimum, which would make the barrier from it too low. In HSE06 the path passes a well of at least 0.45 eV, so it is more than one step, and only one of its tops was climbed. In HSE06 the path dips at least 0.45 eV under its end on that side of the top, so the barrier from that dip is higher. In r²SCAN the path passes a well of at least 0.49 eV, so it is more than one step, and only one of its tops was climbed. In r²SCAN the path dips at least 0.49 eV under its end on that side of the top, so the barrier from that dip is higher.", "HSE06": 0.48, "HISS": 0.55, "r²SCAN": 0.36, "r²SCAN+rVV10": 0.35, "RPBE": 0.54}, {"member": "50%: a vacancy of O, with orthorhombic Hf₀.₅Zr₀.₅O₂", "note": "In HSE06 the program warned that an end may lie above its minimum, which would make the barrier from it too low. In HSE06 the path passes a well of at least 0.23 eV, so it is more than one step, and only one of its tops was climbed. In HSE06 the path dips at least 0.23 eV under its end on that side of the top, so the barrier from that dip is higher.", "HSE06": 0.49, "HISS": 0.57, "r²SCAN": 0.39, "r²SCAN+rVV10": 0.39, "RPBE": 0.56}], "agreement": {"margin": 0.05, "all methods": {"on_each_member's_sign": {"agree": 2, "disagree": 0}, "on_each_pair's_order": {"agree": 0, "disagree": 0, "too_close_to_tell": 1}}, "HISS against HSE06": {"on_each_member's_sign": {"agree": 2, "disagree": 0}, "on_each_pair's_order": {"agree": 0, "disagree": 0, "too_close_to_tell": 1}, "mean_difference": 0.075, "mean_absolute_difference_as_percent_of_the_mean_size": 15.5, "mean_absolute_difference_in_changes_between_members_as_percent_of_their_mean_size": null}, "r²SCAN against HSE06": {"on_each_member's_sign": {"agree": 2, "disagree": 0}, "on_each_pair's_order": {"agree": 0, "disagree": 0, "too_close_to_tell": 1}, "mean_difference": -0.11, "mean_absolute_difference_as_percent_of_the_mean_size": 22.7, "mean_absolute_difference_in_changes_between_members_as_percent_of_their_mean_size": null}, "r²SCAN+rVV10 against HSE06": {"on_each_member's_sign": {"agree": 2, "disagree": 0}, "on_each_pair's_order": {"agree": 0, "disagree": 0, "too_close_to_tell": 1}, "mean_difference": -0.115, "mean_absolute_difference_as_percent_of_the_mean_size": 23.7, "mean_absolute_difference_in_changes_between_members_as_percent_of_their_mean_size": null}, "RPBE against HSE06": {"on_each_member's_sign": {"agree": 2, "disagree": 0}, "on_each_pair's_order": {"agree": 0, "disagree": 0, "too_close_to_tell": 1}, "mean_difference": 0.065, "mean_absolute_difference_as_percent_of_the_mean_size": 13.4, "mean_absolute_difference_in_changes_between_members_as_percent_of_their_mean_size": null}}}, {"quantity": "the reverse barrier, in eV", "methods_and_checks": ["Plane-wave PAW DFT, with waves that fade out about a cutoff of 510 eV and end at 561, the one k-point (¼, ¼, ¼) and 0.01 eV of Gaussian smearing. A learned potential proposed each route, and r²SCAN and HSE06 each relaxed its ends and its elastic band, unless a member's note says otherwise. The other hybrids are single points on HSE06's path, and the other functionals on r²SCAN's. Each member has its own lowest route, so the partner atoms can differ, as well as what the series changes. A route has a start and an end. Each is this route's own local minimum, with the reactants or the products side by side, and their lowest form can lie well under it. A site alone was relaxed once from the clean stack's structure, with no search for lower forms. Against 10 measured activation energies of H₂'s reaction with dangling bonds and of the H's loss, with zero-point terms, HSE06 was 0.35 eV off on average (16% of their size). That missed our marks, but beat predicting no change between like cases. The others' mean misses were: HISS 0.36 eV (17%), r²SCAN 0.39 eV (18%). At the Si and Ge of a channel, its barriers counted from H₂ in the gas were on average 0.33 eV too low (21%), and its energies to free an H atom 0.48 eV too high (18%). Some of the measured barriers count from H₂ dissolved in the oxide, which could move that first error by 0.1 eV (6%) either way. Those are all in Si, SiGe, SiC or SiO₂, and no other material's, passivant's or step's energy was checked."], "members": [{"member": "0%: a vacancy of O, with orthorhombic HfO₂", "note": "In HSE06 and r²SCAN the program warned that an end may lie above its minimum, which would make the barrier from it too low. In HSE06 the path passes a well of at least 0.45 eV, so it is more than one step, and only one of its tops was climbed. In HSE06 the path dips at least 0.45 eV under its end on that side of the top, so the barrier from that dip is higher. In r²SCAN the path passes a well of at least 0.49 eV, so it is more than one step, and only one of its tops was climbed. In r²SCAN the path dips at least 0.49 eV under its end on that side of the top, so the barrier from that dip is higher.", "HSE06": 1.61, "HISS": 1.82, "r²SCAN": 1.56, "r²SCAN+rVV10": 1.55, "RPBE": 1.44}, {"member": "50%: a vacancy of O, with orthorhombic Hf₀.₅Zr₀.₅O₂", "note": "In HSE06 the program warned that an end may lie above its minimum, which would make the barrier from it too low. In HSE06 the path passes a well of at least 0.23 eV, so it is more than one step, and only one of its tops was climbed. In HSE06 the path dips at least 0.23 eV under its end on that side of the top, so the barrier from that dip is higher.", "HSE06": 1.59, "HISS": 1.78, "r²SCAN": 1.54, "r²SCAN+rVV10": 1.53, "RPBE": 1.4}], "agreement": {"margin": 0.05, "all methods": {"on_each_member's_sign": {"agree": 2, "disagree": 0}, "on_each_pair's_order": {"agree": 0, "disagree": 0, "too_close_to_tell": 1}}, "HISS against HSE06": {"on_each_member's_sign": {"agree": 2, "disagree": 0}, "on_each_pair's_order": {"agree": 0, "disagree": 0, "too_close_to_tell": 1}, "mean_difference": 0.2, "mean_absolute_difference_as_percent_of_the_mean_size": 12.5, "mean_absolute_difference_in_changes_between_members_as_percent_of_their_mean_size": null}, "r²SCAN against HSE06": {"on_each_member's_sign": {"agree": 2, "disagree": 0}, "on_each_pair's_order": {"agree": 0, "disagree": 0, "too_close_to_tell": 1}, "mean_difference": -0.05, "mean_absolute_difference_as_percent_of_the_mean_size": 3.1, "mean_absolute_difference_in_changes_between_members_as_percent_of_their_mean_size": null}, "r²SCAN+rVV10 against HSE06": {"on_each_member's_sign": {"agree": 2, "disagree": 0}, "on_each_pair's_order": {"agree": 0, "disagree": 0, "too_close_to_tell": 1}, "mean_difference": -0.06, "mean_absolute_difference_as_percent_of_the_mean_size": 3.8, "mean_absolute_difference_in_changes_between_members_as_percent_of_their_mean_size": null}, "RPBE against HSE06": {"on_each_member's_sign": {"agree": 2, "disagree": 0}, "on_each_pair's_order": {"agree": 0, "disagree": 0, "too_close_to_tell": 1}, "mean_difference": -0.18, "mean_absolute_difference_as_percent_of_the_mean_size": 11.3, "mean_absolute_difference_in_changes_between_members_as_percent_of_their_mean_size": null}}}, {"quantity": "the reaction energy, in eV", "methods_and_checks": ["Plane-wave PAW DFT, with waves that fade out about a cutoff of 510 eV and end at 561, the one k-point (¼, ¼, ¼) and 0.01 eV of Gaussian smearing. A learned potential proposed each route, and r²SCAN and HSE06 each relaxed its ends and its elastic band, unless a member's note says otherwise. The other hybrids are single points on HSE06's path, and the other functionals on r²SCAN's. Each member has its own lowest route, so the partner atoms can differ, as well as what the series changes. A route has a start and an end. Each is this route's own local minimum, with the reactants or the products side by side, and their lowest form can lie well under it. A site alone was relaxed once from the clean stack's structure, with no search for lower forms. Against 10 measured activation energies of H₂'s reaction with dangling bonds and of the H's loss, with zero-point terms, HSE06 was 0.35 eV off on average (16% of their size). That missed our marks, but beat predicting no change between like cases. The others' mean misses were: HISS 0.36 eV (17%), r²SCAN 0.39 eV (18%). At the Si and Ge of a channel, its barriers counted from H₂ in the gas were on average 0.33 eV too low (21%), and its energies to free an H atom 0.48 eV too high (18%). Some of the measured barriers count from H₂ dissolved in the oxide, which could move that first error by 0.1 eV (6%) either way. Those are all in Si, SiGe, SiC or SiO₂, and no other material's, passivant's or step's energy was checked."], "members": [{"member": "0%: a vacancy of O, with orthorhombic HfO₂", "note": "In HSE06 and r²SCAN the program warned that an end may lie above its minimum, which would make the barrier from it too low. In HSE06 the path passes a well of at least 0.45 eV, so it is more than one step, and only one of its tops was climbed. In HSE06 the path dips at least 0.45 eV under its end on that side of the top, so the barrier from that dip is higher. In r²SCAN the path passes a well of at least 0.49 eV, so it is more than one step, and only one of its tops was climbed. In r²SCAN the path dips at least 0.49 eV under its end on that side of the top, so the barrier from that dip is higher.", "HSE06": -1.13, "HISS": -1.27, "r²SCAN": -1.2, "r²SCAN+rVV10": -1.2, "RPBE": -0.9}, {"member": "50%: a vacancy of O, with orthorhombic Hf₀.₅Zr₀.₅O₂", "note": "In HSE06 the program warned that an end may lie above its minimum, which would make the barrier from it too low. In HSE06 the path passes a well of at least 0.23 eV, so it is more than one step, and only one of its tops was climbed. In HSE06 the path dips at least 0.23 eV under its end on that side of the top, so the barrier from that dip is higher.", "HSE06": -1.1, "HISS": -1.21, "r²SCAN": -1.15, "r²SCAN+rVV10": -1.14, "RPBE": -0.83}], "agreement": {"margin": 0.05, "all methods": {"on_each_member's_sign": {"agree": 2, "disagree": 0}, "on_each_pair's_order": {"agree": 0, "disagree": 0, "too_close_to_tell": 1}}, "HISS against HSE06": {"on_each_member's_sign": {"agree": 2, "disagree": 0}, "on_each_pair's_order": {"agree": 0, "disagree": 0, "too_close_to_tell": 1}, "mean_difference": -0.125, "mean_absolute_difference_as_percent_of_the_mean_size": 11.2, "mean_absolute_difference_in_changes_between_members_as_percent_of_their_mean_size": null}, "r²SCAN against HSE06": {"on_each_member's_sign": {"agree": 2, "disagree": 0}, "on_each_pair's_order": {"agree": 0, "disagree": 0, "too_close_to_tell": 1}, "mean_difference": -0.06, "mean_absolute_difference_as_percent_of_the_mean_size": 5.4, "mean_absolute_difference_in_changes_between_members_as_percent_of_their_mean_size": null}, "r²SCAN+rVV10 against HSE06": {"on_each_member's_sign": {"agree": 2, "disagree": 0}, "on_each_pair's_order": {"agree": 0, "disagree": 0, "too_close_to_tell": 1}, "mean_difference": -0.055, "mean_absolute_difference_as_percent_of_the_mean_size": 4.9, "mean_absolute_difference_in_changes_between_members_as_percent_of_their_mean_size": null}, "RPBE against HSE06": {"on_each_member's_sign": {"agree": 2, "disagree": 0}, "on_each_pair's_order": {"agree": 0, "disagree": 0, "too_close_to_tell": 1}, "mean_difference": 0.25, "mean_absolute_difference_as_percent_of_the_mean_size": 22.4, "mean_absolute_difference_in_changes_between_members_as_percent_of_their_mean_size": null}}}, {"quantity": "the top's height over the separated reactants, with the site neutral, any molecule in the gas and any carrier at the band edge of the material that each member names, in eV", "methods_and_checks": ["Plane-wave PAW DFT, with waves that fade out about a cutoff of 510 eV and end at 561, the one k-point (¼, ¼, ¼) and 0.01 eV of Gaussian smearing. A learned potential proposed each route, and r²SCAN and HSE06 each relaxed its ends and its elastic band, unless a member's note says otherwise. The other hybrids are single points on HSE06's path, and the other functionals on r²SCAN's. Each member has its own lowest route, so the partner atoms can differ, as well as what the series changes. A route has a start and an end. Each is this route's own local minimum, with the reactants or the products side by side, and their lowest form can lie well under it. A site alone was relaxed once from the clean stack's structure, with no search for lower forms. Against 10 measured activation energies of H₂'s reaction with dangling bonds and of the H's loss, with zero-point terms, HSE06 was 0.35 eV off on average (16% of their size). That missed our marks, but beat predicting no change between like cases. The others' mean misses were: HISS 0.36 eV (17%), r²SCAN 0.39 eV (18%). At the Si and Ge of a channel, its barriers counted from H₂ in the gas were on average 0.33 eV too low (21%), and its energies to free an H atom 0.48 eV too high (18%). Some of the measured barriers count from H₂ dissolved in the oxide, which could move that first error by 0.1 eV (6%) either way. Those are all in Si, SiGe, SiC or SiO₂, and no other material's, passivant's or step's energy was checked."], "members": [{"member": "0%: a vacancy of O, with orthorhombic HfO₂", "note": "In HSE06 and r²SCAN the program warned that an end may lie above its minimum, which would make the barrier from it too low. In HSE06 the path passes a well of at least 0.45 eV, so it is more than one step, and only one of its tops was climbed. In HSE06 the path dips at least 0.45 eV under its end on that side of the top, so the barrier from that dip is higher. In r²SCAN the path passes a well of at least 0.49 eV, so it is more than one step, and only one of its tops was climbed. In r²SCAN the path dips at least 0.49 eV under its end on that side of the top, so the barrier from that dip is higher.", "HSE06": 0.6, "HISS": 0.65, "r²SCAN": 0.43, "r²SCAN+rVV10": 0.32, "RPBE": 0.86}, {"member": "50%: a vacancy of O, with orthorhombic Hf₀.₅Zr₀.₅O₂", "note": "In HSE06 the program warned that an end may lie above its minimum, which would make the barrier from it too low. In HSE06 the path passes a well of at least 0.23 eV, so it is more than one step, and only one of its tops was climbed. In HSE06 the path dips at least 0.23 eV under its end on that side of the top, so the barrier from that dip is higher.", "HSE06": 0.61, "HISS": 0.66, "r²SCAN": 0.46, "r²SCAN+rVV10": 0.35, "RPBE": 0.86}], "agreement": {"margin": 0.05, "all methods": {"on_each_member's_sign": {"agree": 2, "disagree": 0}, "on_each_pair's_order": {"agree": 0, "disagree": 0, "too_close_to_tell": 1}}, "HISS against HSE06": {"on_each_member's_sign": {"agree": 2, "disagree": 0}, "on_each_pair's_order": {"agree": 0, "disagree": 0, "too_close_to_tell": 1}, "mean_difference": 0.05, "mean_absolute_difference_as_percent_of_the_mean_size": 8.3, "mean_absolute_difference_in_changes_between_members_as_percent_of_their_mean_size": null}, "r²SCAN against HSE06": {"on_each_member's_sign": {"agree": 2, "disagree": 0}, "on_each_pair's_order": {"agree": 0, "disagree": 0, "too_close_to_tell": 1}, "mean_difference": -0.16, "mean_absolute_difference_as_percent_of_the_mean_size": 26.4, "mean_absolute_difference_in_changes_between_members_as_percent_of_their_mean_size": null}, "r²SCAN+rVV10 against HSE06": {"on_each_member's_sign": {"agree": 2, "disagree": 0}, "on_each_pair's_order": {"agree": 0, "disagree": 0, "too_close_to_tell": 1}, "mean_difference": -0.27, "mean_absolute_difference_as_percent_of_the_mean_size": 44.6, "mean_absolute_difference_in_changes_between_members_as_percent_of_their_mean_size": null}, "RPBE against HSE06": {"on_each_member's_sign": {"agree": 2, "disagree": 0}, "on_each_pair's_order": {"agree": 0, "disagree": 0, "too_close_to_tell": 1}, "mean_difference": 0.255, "mean_absolute_difference_as_percent_of_the_mean_size": 42.1, "mean_absolute_difference_in_changes_between_members_as_percent_of_their_mean_size": null}}}]}